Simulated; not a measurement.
{"subject": "Segregation of P in place of Si to the coincidence interface of B20 CoSi(001) with O-terminated α-quartz SiO2(0001)", "series": ["Guests in place of Si at the coincidence interface of B20 CoSi(001) with O-terminated α-quartz SiO2(0001), in which the guest changes", "P in place of Si at the interfaces of CoSi (B20), in which the other material or the faces that meet changes"], "method": "Plane-wave PAW r²SCAN, at a cutoff of 540 eV, with no spin–orbit coupling, zero-point energy or entropy. The periodic cell has 281 sites and one guest for every 1.54 nm² of the interface, 8.8 Å from its images. Its size is fixed, and its second interface, whose atoms are held, is 11.4 Å away across the CoSi. The learned potential PET-MAD proposed forms at the interface from 100 starts. r²SCAN relaxed 6 of those forms, mostly the likeliest to be lowest. The perfect crystal, in a cell of 128 sites, was searched likewise. Throughout, the perfect crystal included, the guest replaces one Si atom. It may prefer another sort of site, which isn't compared here. A guest beside a vacancy wasn't tried, and a large one may lie lower there. Nor was it tried on the sites of the SiO2 or inside that, where it may lie lower. Relaxations ran to 0.015 eV/Å, looser than the program's default, on 3 k-points with a Gaussian smearing of 0.25 eV. Each energy is a single point on 18 k-points, at a smearing of 0.15 eV, with a search for lower electronic states, extrapolated to no smearing. In those the program solves a few k-points and interpolates to the rest, which isn't its default, and the search's trials take a coarser mesh. The other cells' meshes are about as dense. The other methods are such single points on r²SCAN's lowest structures, scaled to their own volume of CoSi: PBEsol (510 eV, lengths × 1.0007) and RPBE (510 eV, lengths × 1.0174). Neighbours are an element's atoms up to 1.25 times as far as its nearest. A segregation energy is a form's energy less that of the guest's lowest form in the perfect crystal, so a negative one means that the interface binds it. Whether the guest would dissolve or precipitate isn't tested.", "known_errors": "In our tests on 6 cases at interfaces, twice the area moved the lowest segregation energy by 0.04 eV on average (8% of the mean size, and at most 0.11 eV), and the change in the work of separation by 0.07 eV on average (8% of the mean size, and at most 0.18 eV). Harder searches on other potentials found a form over 0.05 eV lower, in the bulk or at the interface, in none of 20 random cases, and on the faces in 4 of 20. None of those tests had a compound wire or SiO2. ", "lab_check": "Too few measurements could be compared to pass or fail our segregation energies at interfaces. Against the only one, a loosely measured enthalpy at Al's interface with Al₂O₃, r²SCAN bound the guest too weakly, by 57% of the measured size.", "clean_interface": {"method": "r²SCAN", "surface_cells_of_wire_and_partner": [8, 7], "angle_between_their_shortest_lattice_vectors_deg": 0.0, "wire_strain_percent": 0, "partner_principal_strains_percent": [2.9, 1.8], "wire_thickness_A": 11.4, "partner_thickness_A": 11.0, "wire_atoms_in_a_full_layer": 32, "wire_atoms_added_at_the_interface": 2, "wires_outer_layers": [{"atoms": 34, "spacing_from_the_partners_first_layer_A": 1.99}], "pairs_across_the_interface": {"Co-O": {"shortest_A": 1.89, "within_2.3_A": {"pairs_per_nm2": 2.6, "mean_A": 2.13}}, "Co-Si": {"shortest_A": 3.05}, "Si-O": {"shortest_A": 1.63, "within_2.12_A": {"pairs_per_nm2": 9.1, "mean_A": 1.69}}, "Si-Si": {"shortest_A": 2.9}}, "work_of_parting_one_layer_within_the_wire_J_m2": 3.19, "partner": "Every layer of it has distorted, by 0.24 to 0.76 Å.", "doubts": ["Some of these results are doubtful; see the notes after them."], "found_by": "learned potentials' searches over translations and the number of the wire's formula units, with the lowest forms relaxed in r²SCAN. The orientation and termination were chosen, and the interface was kept sharp.", "antisites": "The clean interface already has Si on a site of the crystal's Co (0.2 Å from the plane) and Co on a site of the crystal's Si (1.7 Å from the plane). Sites here are named by their atoms in the clean cell. So a guest or vacancy in such an atom's place is really on the other sublattice, and its binding includes that antisite's removal, while the other element in its place restores the crystal's order.", "notes_on_the_results": {"doubts": ["It has an electronic state 2.21 eV a cell below the one in which it was relaxed."]}}, "doubts": ["Some of these results are doubtful; see the notes after them."], "in_the_perfect_crystal": [{"form": "in place of Si", "r²SCAN": {"site_without_the_guest": {"neighbours": "7 Co at a mean 2.35 Å and 6 Si at a mean 2.71 Å", "Voronoi_volume_A3": 10.6}, "guest_to_neighbours_A": {"Co": [2.25, 2.26, 2.26, 2.26, 2.37, 2.37, 2.37], "Si": [2.75, 2.75, 2.75, 2.75, 2.75, 2.75]}, "guest_Voronoi_volume_A3": 10.3, "largest_move_of_the_host_A": 0.06, "guest_Bader_charge_e": -0.39}}], "at_the_interface": [{"form": "in place of Si, 1.2 Å from the plane", "such_places_per_nm2": 0.65, "r²SCAN": {"site_without_the_guest": {"neighbours": "5 Co at a mean 2.32 Å, 1 O at a mean 2.46 Å and 3 Si at a mean 2.62 Å", "Voronoi_volume_A3": 13.6}, "guest_to_neighbours_A": {"Co": [2.21, 2.21, 2.21, 2.35, 2.38], "Si": [2.47, 2.76, 3.03], "O": [2.79, 3.25]}, "guest_Voronoi_volume_A3": 14.5, "largest_move_of_the_host_A": 0.31, "guest_Bader_charge_e": -0.35, "segregation_energy_eV": -0.82}}, {"form": "in place of Si, 1.3 Å from the plane", "such_places_per_nm2": 0.65, "r²SCAN": {"site_without_the_guest": {"neighbours": "5 Co at a mean 2.31 Å, 3 Si at a mean 2.58 Å and 2 O at a mean 3.05 Å", "Voronoi_volume_A3": 14.1}, "guest_to_neighbours_A": {"Co": [2.17, 2.2, 2.23, 2.31, 2.46], "Si": [2.55, 2.57, 2.65], "O": [2.93, 3.24]}, "guest_Voronoi_volume_A3": 13.9, "largest_move_of_the_host_A": 0.32, "guest_Bader_charge_e": -0.43, "segregation_energy_eV": -0.66}}, {"form": "in place of Si, 1.7 Å from the plane", "such_places_per_nm2": 0.65, "r²SCAN": {"site_without_the_guest": {"neighbours": "6 Co at a mean 2.40 Å and 5 Si at a mean 2.90 Å", "Voronoi_volume_A3": 14.6}, "guest_to_neighbours_A": {"Co": [2.21, 2.21, 2.34, 2.34, 2.35, 2.6], "Si": [2.72, 2.81, 2.91, 2.99, 3.2]}, "guest_Voronoi_volume_A3": 13.8, "largest_move_of_the_host_A": 0.31, "guest_Bader_charge_e": -0.4, "segregation_energy_eV": -0.54}}, {"form": "in place of Si, 3.2 Å from the plane (the tightest site)", "such_places_per_nm2": 0.65, "r²SCAN": {"site_without_the_guest": {"neighbours": "8 Co at a mean 2.32 Å and 3 Si at a mean 2.66 Å", "Voronoi_volume_A3": 9.9}, "guest_to_neighbours_A": {"Co": [2.17, 2.23, 2.24, 2.26, 2.27, 2.28, 2.35, 2.44], "Si": [2.69, 2.72, 2.74, 3.36]}, "guest_Voronoi_volume_A3": 9.6, "largest_move_of_the_host_A": 0.35, "guest_Bader_charge_e": -0.45, "segregation_energy_eV": -0.42}}, {"form": "in place of Si, 1.5 Å from the plane (the roomiest site)", "such_places_per_nm2": 0.65, "r²SCAN": {"site_without_the_guest": {"neighbours": "4 Co at a mean 2.31 Å and 3 Si at a mean 2.68 Å", "Voronoi_volume_A3": 15.7}, "guest_to_neighbours_A": {"Co": [2.15, 2.16, 2.2, 2.38], "Si": [2.54, 2.57, 2.92]}, "guest_Voronoi_volume_A3": 15.2, "largest_move_of_the_host_A": 0.26, "guest_Bader_charge_e": -0.36, "segregation_energy_eV": -0.42}}, {"form": "in place of Si, 3.1 Å from the plane", "such_places_per_nm2": 0.65, "r²SCAN": {"site_without_the_guest": {"neighbours": "7 Co at a mean 2.34 Å and 5 Si at a mean 2.80 Å", "Voronoi_volume_A3": 10.8}, "guest_to_neighbours_A": {"Co": [2.14, 2.18, 2.2, 2.31, 2.31, 2.39], "Si": [2.72, 2.83, 2.87, 2.92, 3.09]}, "guest_Voronoi_volume_A3": 10.6, "largest_move_of_the_host_A": 0.28, "guest_Bader_charge_e": -0.34, "segregation_energy_eV": -0.31}}], "lowest_form": {"segregation_energy_eV": {"r²SCAN": -0.82, "PBEsol": -0.46, "RPBE": -0.63}, "agreement": "The methods agree on the sign. In r²SCAN, PBEsol and RPBE the interface binds the guest. They span 0.36 eV, or 44% of the largest."}, "structure": {"about": "The lowest form at the interface, relaxed in r²SCAN, in Å, from the guest outwards. The interface is normal to z.", "cell": [[8.764, 0.0, 0.0], [-4.382, 17.529, 0.0], [0.449, 0.479, 22.386]], "atoms": "P 0.00 0.00 0.00; Co 0.13 -0.97 -1.98; Co -0.74 -2.08 0.17; Co -2.07 -0.03 -0.80; Co 1.19 1.98 -0.42; Co 2.31 -0.16 -0.58; Si -0.71 1.33 -1.96; Si 1.42 -2.31 -0.52; O 0.92 1.03 2.43; Si 2.33 1.05 1.61; O -1.07 -2.28 2.05; Co 1.39 1.16 -2.88; Si -0.45 3.35 0.47; Si -2.97 2.04 -0.50; Si -2.15 -0.95 -2.86; Si -2.89 -2.27 -0.62; Si 2.27 -0.96 -2.80; O -0.71 3.04 2.07; Si -0.72 -3.09 -2.03; Si 0.06 2.16 3.20; Co 0.05 3.48 -1.89; Co 3.52 1.98 0.06; Si -4.18 -0.04 0.19; Si 0.04 -0.09 -4.20; Si 3.57 1.20 -2.00; Co 3.56 -2.39 0.27; Si -0.10 -3.08 2.99; Co -3.05 1.21 -2.86; Si 0.09 -4.37 0.25; O 3.24 0.66 2.93; O 1.07 -2.22 3.71; O -0.91 1.35 4.18; Co 1.42 -3.18 -2.86; O 0.79 -4.12 1.95; Co -0.81 2.15 -4.11; Co -0.79 -2.25 -4.17; Si 2.23 3.40 -2.58; Co -2.00 -4.34 -0.71; Co -2.16 4.31 -0.59; Si 2.48 -3.95 1.48; Si -2.16 3.46 -2.75; Co 2.46 4.27 -0.36; Co 4.48 -1.01 -1.91; O -3.16 0.07 3.84; O 4.62 -1.04 1.61; Co 2.30 -4.46 -0.67; Si 3.63 -3.14 -2.01; O 1.04 3.14 4.03; Co -2.99 -3.19 -2.89; Si 4.30 -0.53 3.15; Si -2.08 0.55 4.92; Co -2.09 -0.06 -5.06; Co 0.31 5.50 -0.16; Co 2.30 -0.03 -5.07; Si 1.42 2.08 -4.98; Si -4.14 3.81 0.69; Co 0.16 -5.30 -2.00; Si 2.24 -2.02 4.81; O 3.64 -1.70 4.03; Si 1.45 -2.31 -5.01; Co -4.29 3.38 -1.95; O -0.81 -4.06 4.06; Co 3.52 2.16 -4.09; O -3.86 3.72 2.32; O -1.53 -0.78 5.67; Co 3.58 -2.26 -4.15; Si 0.07 4.28 -4.14; Si -0.82 5.57 -2.11; Si -4.33 -0.12 -4.18; O 1.84 -0.79 5.77; Si 0.08 -4.47 -4.20; Si -2.94 2.09 -4.97; O 3.12 -4.52 2.87; O 0.76 5.81 2.13; Si -2.94 -2.32 -5.02; Si 2.24 5.70 1.37; Si 4.63 -4.36 -0.02; Si -2.09 -5.35 -2.74; Co 1.38 5.59 -2.77; Co 0.15 -0.97 -6.33; Si 2.28 -5.34 -2.82; Si 2.18 3.22 5.16; Co -1.02 -6.40 -0.11; O 2.51 1.77 5.76; Si -0.78 1.27 -6.42; O -2.70 1.58 6.00; Si 1.28 -6.65 -0.42; Co -2.09 4.33 -5.01; Co -3.04 5.63 -2.78; Co 2.31 4.32 -5.00; Si -2.09 6.67 -0.35; Si 2.07 0.52 6.67; O 2.42 -3.37 5.66; Si -2.03 -4.50 5.02; Co -2.05 -4.45 -5.10; O -1.83 4.06 5.51; Co 2.33 -4.45 -5.07; Co 0.13 3.39 -6.29; Si -0.75 -3.12 -6.42; Co -4.17 5.91 -0.09; O -2.33 -3.30 6.06; Si -2.06 -1.87 6.74; Co 4.53 -5.36 -1.99; Co 2.33 6.92 -0.48; Si -4.32 4.29 -4.12; Si -4.51 4.71 3.42; Si 3.62 1.26 -6.37; O -0.86 6.17 4.13; Si -2.47 -6.92 1.47; O 0.69 0.91 7.42; Co 1.36 1.20 -7.29; Co 3.63 -6.58 0.26; Si -2.15 -0.93 -7.21; Si 4.46 -4.50 -4.20; Si 0.12 6.94 3.13; Si 2.27 -0.91 -7.25; Si -2.32 3.01 6.66; Co -4.25 -0.98 -6.31; O -3.38 5.63 4.06; Si -2.08 5.57 4.99; Si 4.24 -5.56 3.40; O 1.65 4.22 6.32; Co -0.82 6.55 -4.11; Si -0.77 -7.56 -1.97; Co -0.81 -6.62 -4.15; Co -3.00 1.25 -7.17; O -5.22 3.81 4.55; Si -5.23 5.60 -2.00; Co 0.09 7.74 -1.73; O -1.67 -7.21 2.89; Si 3.63 -3.11 -6.41; Co 1.40 -3.15 -7.23; O 0.93 -7.13 3.63; O 4.87 -6.24 2.04; Co 1.36 -7.54 -2.85; O -0.93 -2.03 7.88; Si -2.15 3.43 -7.18; Si 1.44 6.48 -4.89; O -3.46 -1.37 7.37; Si 2.24 3.48 -7.16; Co 0.17 -5.37 -6.32; O -0.55 8.01 2.11; Co -4.27 3.40 -6.25; O -1.12 2.83 7.74; O 5.38 -4.77 4.18; Si 2.01 -4.53 6.71; O -1.63 -5.86 5.78; O 3.23 0.24 7.75; O -5.56 5.70 2.69; Co -3.00 -3.16 -7.24; Si 1.46 -6.67 -4.99; O 1.67 -5.89 5.91; Si -0.78 5.65 -6.31; Si -0.26 8.55 0.56; Si 2.26 7.85 -2.61; Si -2.13 7.86 -2.72; O 0.67 -4.12 7.51; Si 3.75 -7.50 -1.90; Co 3.60 -6.65 -4.11; Si 0.08 -0.10 -8.64; Si -2.96 6.48 -4.93; O 3.50 -6.70 4.24; Si -0.31 -8.07 3.16; Si -0.04 1.87 8.48; Si 2.03 -7.05 4.83; O 1.22 7.74 3.99; Co -0.82 -2.24 -8.51; Co -0.70 2.21 -8.59; O -3.68 3.53 7.37; Co 2.30 -8.64 -0.70; Co -4.27 7.83 -1.82; Si 0.05 -3.10 8.61; Co 1.38 5.64 -7.10; Si 2.08 5.63 7.00; Si -2.14 -5.31 -7.27; Si 2.29 -5.28 -7.26; O 2.67 6.64 5.89; Co -5.20 6.54 -4.08; O -2.37 6.48 6.28; Co 3.48 2.13 -8.42; Co 4.52 -5.37 -6.34; Co -2.06 0.13 -9.23; Co 3.66 -2.16 -8.51; Si 4.40 -0.60 8.46; Si 0.09 4.38 -8.52; Si 0.05 8.66 -4.10; O 3.27 -4.68 7.71; Co -3.03 5.62 -7.16; O -0.84 0.92 9.52; Si -4.30 -0.02 -8.60; O 1.25 -2.31 9.32; Si 1.36 -2.21 -9.37; O 1.05 2.77 9.27; Si 2.36 8.01 5.10; Si 0.09 -4.48 -8.71; O -4.36 8.62 1.80; Co 2.33 -0.08 -9.58; Si -0.74 -7.50 -6.39; O -3.44 0.46 9.27; O 0.76 6.29 7.62; Si -5.14 5.66 -6.32; Si -4.96 8.59 0.25; Si 1.39 2.37 -9.55; Co 5.81 -7.58 -2.87; Co 0.16 7.80 -6.24; Si -2.18 -6.95 6.85; Si 5.82 -6.67 -5.00; Co 6.03 -8.21 -0.32; O 3.23 5.32 8.09; Co -2.06 -8.79 -5.01; O 2.10 -8.49 5.53; O 3.78 -1.66 9.49; Co 2.32 -8.79 -5.03; Co -2.07 4.47 -9.16; Si -2.93 -2.05 -9.76; O -0.85 -3.92 9.67; Si 3.63 -7.49 -6.40; Co 2.29 4.45 -9.23; Si -4.32 8.65 -4.11; Si -4.30 4.24 -8.63; Co 1.40 -7.51 -7.26; Si -2.25 0.79 10.28; Co -2.09 -4.34 -9.40; Si -4.39 4.30 8.60; Co 2.30 -4.27 -9.40; Co -0.79 6.53 -8.37; Si 4.43 -4.48 -8.60; O 3.64 3.20 9.55; O -1.00 -7.19 7.92; Co -0.75 -6.62 -8.44; Si -2.43 8.01 6.77; O -5.03 8.45 4.38; Si -2.14 2.56 -10.27; Si -2.13 7.87 -7.18; Co -4.23 7.81 -6.27; Si 2.52 -2.24 10.34; Si 2.25 2.97 10.33; Si 4.36 -5.49 8.57; O 1.78 1.29 -10.90; O 1.64 -1.56 -10.92; O -3.25 5.10 9.38; O 5.27 -6.36 7.56; Si -0.09 7.32 8.54; O -2.54 -0.82 -10.94; O -1.13 8.23 7.71; Si -2.27 -4.07 10.41; Co 3.65 -6.64 -8.57; O -2.58 2.22 11.00; O -0.92 6.38 9.55; Si 1.46 -6.49 -9.50; Si 1.49 6.59 -9.44; O 1.49 3.63 -10.93; O 5.34 -4.44 9.36; O -3.84 8.21 7.53; Co -5.14 6.54 -8.39; O -2.99 -3.26 -11.01; Si -2.96 6.59 -9.45; Co 5.77 -7.50 -7.21; O 1.28 -7.52 9.18; Si -0.02 -8.27 8.63; Si -2.12 5.69 10.35; O -1.89 4.00 -11.16; O 2.85 -3.59 11.10; O 6.23 -8.34 6.09; O 3.63 -6.44 9.62; Si 0.09 -8.87 -8.68; Si -6.49 7.86 -7.15; O -2.53 -5.70 -10.80; O 0.92 8.39 9.19; Si 2.37 -7.17 10.33; Co -2.08 -8.76 -9.18; O 1.10 -6.60 -11.10; Co 2.31 -8.76 -9.34; O 1.30 6.70 -11.09; O -3.28 6.26 -11.05; Si 4.46 -8.94 -8.52; Si 5.55 -6.97 -9.90; Si 2.00 8.48 10.38; O -5.27 8.49 9.76; O 2.46 -8.88 -11.19; O 5.75 -8.16 -11.13"}, "notes_on_the_results": {"doubts": ["r²SCAN gives CoSi moments here that are probably that functional's error, and which have moved its values at such interfaces by up to about 30%. So the other methods are the better guide.", "In r²SCAN, PBEsol and RPBE, at the interface, the cell without the guest is magnetic, which may be an artefact."]}, "run_times": ["relaxations with the learned potential PET-MAD, which propose the guest's sites, 2 runs (128 to 281 atoms): 56 to 1,607 s each on 16 vCPUs (AMD EPYC, Intel Xeon).", "r²SCAN relaxation, 2 runs (128 atoms): 108 to 444 s each on 8 vCPUs (AMD EPYC, Intel Xeon).", "r²SCAN single point, with a search for lower electronic states, in the DFT code, 3 runs (128 to 281 atoms): 33 to 675 s each on one H200.", "r²SCAN single point, with a search for lower electronic states, in the DFT code (128 atoms): 791 s on 16 vCPUs (Intel Xeon).", "PBEsol stresses of the perfect crystal, for its lattice, in the DFT code (8 atoms): 11 s on 16 vCPUs (AMD EPYC).", "PBEsol single point, with a search for lower electronic states, in the DFT code, 3 runs (128 to 281 atoms): 21 to 80 s each on one H100.", "PBEsol single point, with a search for lower electronic states, in the DFT code (128 atoms): 22 s on one H200.", "RPBE stresses of the perfect crystal, for its lattice, in the DFT code (8 atoms): 11 s on 16 vCPUs (AMD EPYC).", "RPBE single point, with a search for lower electronic states, in the DFT code, 3 runs (128 to 281 atoms): 24 to 52 s each on one H100.", "r²SCAN relaxation, 2 runs (281 atoms): 24 to 123 s each on one H200.", "r²SCAN relaxation, 6 runs (281 atoms): 487 to 1,018 s each on 16 vCPUs (AMD EPYC, Intel Xeon).", "r²SCAN relaxation, 7 runs (281 atoms): 25 to 85 s each on one H100.", "r²SCAN relaxation, in which at least one calculation stopped for want of memory: 3,009 s on 16 vCPUs (AMD EPYC).", "r²SCAN single point, with a search for lower electronic states, in the DFT code, 12 runs (281 atoms): 78 to 198 s each on one H100.", "RPBE single point, with a search for lower electronic states, in the DFT code (281 atoms): 36 s on one H200."]}